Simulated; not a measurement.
{"formula": "HoMoO4F", "space_group": "P2_1/c", "property": "effective masses", "method": {"name": "r²SCAN without spin–orbit coupling or phonons, as the bare bands' conductivity masses, averaged over each edge's carriers at 300 K", "program": "Our DFT code and BoltzTraP2 26.3.1"}, "notes": ["A carrier's mass is the harmonic mean over directions.", "The distance to the next band is the least at one k-point, among the states within 0.1 eV of the edge.", "Real 4f levels, which are left out, can lie within the gap, and then take the place of a band edge.", "Coordinates of k are in the reciprocal axes of the conventional cell.", "The remaining notes are on the crystal's structure and ground state.", "Ho is calculated as trivalent, with its 4f electrons held in the core, so their moment and levels are left out. Its PAW file is pslibrary's, regenerated with an added f projector that was set by agreement with VASP.", "The gap in r²SCAN is usually too narrow, but the 4f levels that are left out, above all Pr's and Tb's, can really lie inside a wide gap, and make the real one narrower still."], "caution": "Some of these results are doubtful; see the notes after them.", "values": {"electron_mass_mₑ": 3.9, "electron_masses_by_direction_mₑ": {"along a": 2.5, "normal to the ab plane": 3.1, "along b": 20}, "electron_density_of_states_mass_mₑ": 6.3, "effective_density_of_conduction_states_at_300_K_per_cm3": 3.9e+20, "conduction_bottom_at": "zone-boundary point k = (0, 0.5, 0.5)", "distance_to_the_next_conduction_band_eV": 0.0, "hole_mass_mₑ": 3.4, "hole_masses_by_direction_mₑ": {"at 20° from [101]": 2.1, "along b": 2.7, "at 5° from [10−1]": 23}, "hole_density_of_states_mass_mₑ": 4.4, "effective_density_of_valence_states_at_300_K_per_cm3": 2.3e+20, "valence_top_at": "zone-boundary point k = (0.5, 0, 0)", "distance_to_the_next_valence_band_eV": 0.02}, "structure": {"cell": {"a": 5.178, "b": 12.224, "c": 6.613, "beta": 113.17}, "sites": [["Ho", "4e", 0.1387, 0.0509, 0.3005], ["Mo", "4e", 0.4222, 0.1435, 0.8709], ["O", "4e", 0.1914, 0.0652, 0.9622], ["O", "4e", 0.2613, 0.6536, 0.4051], ["O", "4e", 0.3081, 0.2226, 0.2942], ["O", "4e", 0.4968, 0.0691, 0.6633], ["F", "4e", 0.0436, 0.5985, 0.9623]], "relaxed_in": "r²SCAN", "starting_structure": "a calculated one from the Materials Project"}, "ground_state": {"method": "r²SCAN", "program": "our DFT code", "energy_above_hull_meV_per_atom": 0, "magnetic_order_without_4f_moments": "none"}, "notes_on_the_results": {"notes": ["Two bands meet at the conduction bottom."], "on_the_method": {"known_error": "We have no test on bands as narrow as its electrons' and holes', whose masses depend strongly on the functional, and whose real carriers often hop as small polarons."}}, "run_times": {"this_property": ["Our DFT code, r²SCAN single point with band energies, 5 runs (28 atoms, 24 k-points): from 14 s (bands at 54 k-points) to 38 s (bands at 282 k-points) on 16 vCPUs (AMD EPYC), summing to 2.5 min.", "Our DFT code, r²SCAN single point with band energies (28 atoms, 24 k-points, bands at 1 k-point): 17 s on 4 vCPUs (AMD EPYC).", "BoltzTraP2, band interpolation and Boltzmann transport (28 atoms, 16 bands, 534 irreducible k-points): 8 s on 4 vCPUs (AMD EPYC).", "Together these used 41 vCPU-minutes."]}}